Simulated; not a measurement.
{"formula": "RbNdO2", "space_group": "R-3m", "property": "Seebeck coefficient against doping and temperature", "of": {"carriers": "electrons"}, "method": {"name": "Boltzmann equation at a constant relaxation time, on HSE06's bands without spin–orbit coupling, as our own script fitted them to its levels and r²SCAN's", "program": "Our DFT code and BoltzTraP2 26.3.1", "known_error": "In our only tests with gaps over 1 eV in r²SCAN, on three oxides and TiCoSb, whose gaps reach 2.2 eV, it fell short of all 14 measured coefficients, typically by a third. Those tests were with spin–orbit coupling."}, "notes": ["BoltzTraP2 interpolated the bands from 265 k-points that symmetry leaves distinct, and misses further points near the edges by about 1 meV.", "Each mass is that of one parabolic band with as many electrons and the same conductivity or Seebeck coefficient.", "The values without an axis are for grains of all orientations side by side.", "While one sign of carrier conducts, the coefficient depends on how the relaxation time changes with energy, and not on its length. The second set of values has scattering in proportion to the density of states, which in doped crystals missed measurements by more, nearly always falling short, and sometimes had the wrong sign.", "Doping only moves the Fermi level in the static crystal's bands, which is crude at 10²¹ per cm³. Phonon drag and polarons are left out, and whether the crystal can be so doped or so heated isn't calculated.", "The remaining notes are on the crystal's structure and ground state.", "Nd is calculated as trivalent, with its 4f electrons held in the core, so their moment and levels are left out. Its PAW file is pslibrary's, regenerated with an added f projector that was set by agreement with VASP.", "The gap in r²SCAN is usually too narrow, but the 4f levels that are left out, above all Pr's and Tb's, can really lie inside a wide gap, and make the real one narrower still."], "caution": "Some of these results are doubtful; see the notes after them.", "values": {"net_doping_per_cm3": [1e+18, 1e+19, 1e+20, 1e+21], "seebeck_coefficient_microvolt_per_K": {"300 K": [-531, -334, -152, -41], "600 K": [-621, -423, -231, -81], "900 K": [-675, -477, -282, -116]}, "seebeck_coefficient_with_scattering_by_density_of_states_microvolt_per_K": {"300 K": [-482, -287, -116, -24], "600 K": [-573, -376, -187, -49], "900 K": [-625, -427, -234, -75]}, "seebeck_coefficient_by_axis_microvolt_per_K": {"a": {"300 K": [-530, -334, -152, -41], "600 K": [-621, -423, -231, -81], "900 K": [-675, -477, -282, -115]}, "c": {"300 K": [-531, -334, -152, -41], "600 K": [-621, -424, -231, -81], "900 K": [-676, -478, -283, -116]}}, "conductivity_over_relaxation_time_1e18_per_ohm_m_s": {"300 K": [0.047, 0.47, 4.6, 44], "600 K": [0.046, 0.46, 4.6, 44], "900 K": [0.045, 0.45, 4.5, 43]}, "conductivity_over_relaxation_time_by_axis_1e18_per_ohm_m_s": {"a": {"300 K": [0.047, 0.47, 4.7, 44], "600 K": [0.046, 0.46, 4.6, 44], "900 K": [0.045, 0.45, 4.5, 44]}, "c": {"300 K": [0.046, 0.46, 4.6, 44], "600 K": [0.046, 0.46, 4.5, 44], "900 K": [0.045, 0.45, 4.5, 43]}}, "fermi_level_above_the_conduction_band_bottom_eV": {"300 K": [-0.1, -0.03, 0.05, 0.26], "600 K": [-0.24, -0.12, 0.01, 0.25], "900 K": [-0.41, -0.23, -0.04, 0.24]}, "conductivity_mass_in_electron_masses": {"300 K": [0.6, 0.6, 0.61, 0.64], "600 K": [0.61, 0.61, 0.62, 0.64], "900 K": [0.62, 0.62, 0.63, 0.65]}, "seebeck_mass_in_electron_masses": {"300 K": [1.3, 1.3, 1.3, 1.4], "600 K": [1.3, 1.3, 1.3, 1.4], "900 K": [1.4, 1.4, 1.4, 1.4]}, "highest_power_factor_over_relaxation_time_1e10_W_per_m_K2_s": {"300 K": 11, "600 K": 30, "900 K": 58}, "doping_at_that_power_factor_per_cm3": {"300 K": 1e+20, "600 K": 4e+20, "900 K": 1e+21}, "seebeck_coefficient_at_that_power_factor_microvolt_per_K": {"300 K": -129, "600 K": -130, "900 K": -116}, "gap_of_these_bands_eV": 4.84}, "structure": {"cell": {"a": 3.647, "c": 19.679}, "sites": [["Rb", "3a", 0, 0, 0], ["Nd", "3b", 0, 0, 0.5], ["O", "6c", 0, 0, 0.2275]], "relaxed_in": "r²SCAN", "starting_structure": "a measured one from the Crystallography Open Database"}, "ground_state": {"method": "r²SCAN", "program": "our DFT code", "energy_above_hull_meV_per_atom": 0, "magnetic_order_without_4f_moments": "none"}, "notes_on_the_results": {"notes": ["The bands are r²SCAN's, corrected by a fit to HSE06's own levels at 58 k-points. Near the edges the fit misses a point that is left out of it by about 2 meV, on average.", "The bands have a gap of 4.84 eV, against a gap of 3.85 eV in r²SCAN. The 4f electrons of Nd are held in the core. That leaves out their moments, which would scatter the carriers, and their levels, which may lie in the gap and trap them.", "Within 0.3 eV of their bottom, the conduction bands have minima at the zone-boundary point k = (0, 0.5, 1) (3 valleys). Here k is in the reciprocal axes of the conventional cell. Valleys with a barrier of under 15 meV between them count as one.", "These bands leave out spin–orbit coupling, which our DFT code can't give with the PAW files that we made to hold 4f in the core. It would change the coefficient wherever it splits or moves a band's edge. In VASP's r²SCAN, the bands have a gap of 3.82 eV with it, and a gap of 3.87 eV without.", "The highest power factor is sought among the dopings of 10¹⁷ to 10²¹ per cm³ that give the coefficient the carriers' own sign, and leave the Fermi level within 0.5 eV of the gap. At 900 K it is still rising at one of those limits."]}, "run_times": {"this_property": ["Our DFT code, r²SCAN single point with band energies, 5 runs (4 atoms, 196 k-points): from 3 s (bands at 4 k-points) to 7 s (bands at 207 k-points) on 4 vCPUs, summing to 25 s.", "Gaussian-process model of a hybrid's correction to the bands, 3 runs: 1 to 2 s each on 4 vCPUs (AMD EPYC), summing to 4 s.", "Our DFT code, HSE06 single point with band energies, 2 runs (4 atoms, 64 k-points, light settings): 51 s (bands at 20 k-points) and 78 s (bands at 28 k-points) on 16 vCPUs (AMD EPYC).", "BoltzTraP2, band interpolation and Boltzmann transport (4 atoms, 5 bands, 265 irreducible k-points): 6 s on 4 vCPUs (AMD EPYC).", "BoltzTraP2, band interpolation and search for valleys (4 atoms, 5 bands, 265 irreducible k-points): 4 s on 4 vCPUs (AMD EPYC).", "Together these used 37 vCPU-minutes."]}}